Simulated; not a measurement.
{"formula": "Sm3Sb5O12", "space_group": "I-43m", "property": "electronic permittivity and Born charges", "method": {"name": "HSE06 perturbation theory, with the ions held, on the structure from r²SCAN", "program": "our DFT code", "known_error": "In our tests of HSE06 on 19 crystals without moments, the electronic permittivity was typically 2% from the measured one, and at worst 35% too low, but no tested crystal had 4f in the core."}, "notes": ["The indices and the reflectance, at normal incidence, hold well below the gap and above the vibrations, and the polarisability is by Clausius and Mossotti's relation.", "Tensors have x along a and y in the plane of a and b, and a Born tensor is that of the atom at its site's listed position, with a row for each direction of the field. An element's sites are numbered in the structure's order.", "The structure's stability wasn't tested in HSE06.", "The values leave out spin–orbit coupling.", "The remaining notes are on the crystal's structure and ground state.", "Sm is calculated as trivalent, with its 4f electrons held in the core, so their moment and levels are left out. Its PAW file is pslibrary's, regenerated with an added f projector that was set by agreement with VASP.", "Sm's empty 4f level may really lie below the conduction band, and narrow the gap.", "The gap in r²SCAN is usually too narrow, unless a real 4f level lies inside it.", "The ground state's values with spin–orbit coupling are our DFT code's without it, plus the changes that VASP finds in r²SCAN, since our DFT code can't add it with our PAW files that hold 4f electrons in the core."], "caution": "Some of these results are doubtful; see the notes after them.", "values": {"electronic_permittivity": 4.38, "refractive_index": 2.09, "principal_refractive_indices": [2.093, 2.093, 2.093], "birefringence": 0.0, "reflectance_below_the_gap": 0.125, "electronic_polarisability_Å3_per_formula_unit": 41.4, "electronic_permittivity_tensor": [[4.38, 0, 0], [0, 4.38, 0], [0, 0, 4.38]], "born_charges_e": [{"site": "Sm", "mean": 4.01, "tensor": [[4.73, 0, 0], [0, 3.64, 0], [0, 0, 3.64]]}, {"site": "Sb1", "mean": 3.69, "tensor": [[3.69, -0.64, -0.64], [-0.64, 3.69, -0.64], [-0.64, -0.64, 3.69]]}, {"site": "Sb2", "mean": 3.52, "tensor": [[2.34, 0, 0], [0, 4.11, -0.62], [0, -0.62, 4.11]]}, {"site": "O1", "mean": -2.5, "tensor": [[-2.57, -0.09, -0.52], [-0.09, -2.57, -0.52], [-0.38, -0.38, -2.34]]}, {"site": "O2", "mean": -2.5, "tensor": [[-2.82, -1.24, 0.06], [-1.24, -2.82, 0.06], [-0.58, -0.58, -1.85]]}]}, "structure": {"cell": {"a": 10.941}, "sites": [["Sm", "12d", 0.25, 0.5, 0], ["Sb", "8c", 0.2447, 0.2447, 0.2447], ["Sb", "12e", 0.2811, 0, 0], ["O", "24g", 0.0986, 0.0986, 0.3931], ["O", "24g", 0.1388, 0.1388, 0.6636]], "relaxed_in": "r²SCAN", "starting_structure": "a calculated one from the Materials Project"}, "ground_state": {"method": "r²SCAN", "program": "our DFT code", "energy_above_hull_meV_per_atom": 0, "magnetic_order_without_4f_moments": "none"}, "notes_on_the_results": {"notes": ["The field's k-mesh was a little too coarse. So HSE06's response is corrected by two thirds of the change that r²SCAN shows from that mesh to a converged one, since HSE06's electronic permittivity changed by about that share in our tests. Uncorrected, the mean electronic permittivity is 4.34."]}, "run_times": {"this_property": ["Our DFT code, HSE06 single point (40 atoms, 2×2×2 k-mesh): 90 s on 16 vCPUs (AMD EPYC).", "Our DFT code, HSE06 DFPT permittivity and Born charges with their ground state (40 atoms, 2×2×2 k-mesh): 5.3 min on 32 vCPUs (AMD EPYC).", "Our DFT code, r²SCAN DFPT permittivity and Born charges with their ground state, 2 runs (40 atoms): 93 s (2×2×2 k-mesh) and 6.5 min (3×3×3 k-mesh, 4×4×4 k-mesh for the field's response in a reduced basis) on 16 vCPUs (AMD EPYC).", "Together these used 5.4 vCPU-hours."]}}